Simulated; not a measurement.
{"series": "Core levels of the products of the adsorption of SiHCl3 on Ge(100)", "what_changes": "how the surface is ended", "about": "These values are gathered from the members' own records, and the series may have further members that aren't given here. A pair of members is compared in the methods that have both. The methods disagree on it if two put it in opposite orders, each by more than any stated margin, and it's otherwise too close to tell if one is within that margin. Signs are counted likewise. A percentage is null where the mean size is within the margin. Agreement between methods doesn't show that they're right.", "quantities": [{"quantity": "Si 2p3/2 binding energy from the clean face's vacuum level, in eV", "methods_and_checks": ["Plane-wave PAW DFT in VASP 6.6.1, as the difference of total energies with and without a core hole, corrected on a surface for the hole's periodic images. Each functional takes the same structure, which r²SCAN+rVV10 in our DFT code relaxed, mostly from a learned potential's proposal. Each element's binding energies are tied to one measured line, so the functionals' agreement on their size shows little, and it's their changes between members that test them. The runs have a frozen core, and on our test molecules r²SCAN's 2p shifts of Al, Si, P and S were on average 6 to 7% larger than all-electron PySCF's, by up to 0.6 eV, and some metals' were off by as large a share or more. A small shift whose initial- and final-state parts nearly cancel can be off by a larger one. A member with unlike atoms of an element gives the sort that its note names. Unless the quantity names an element, that atom can be of another element from one member to the next, as the one that binds comes first. Outside metals each face has its own zero, its vacuum level, so a change of binding energy between faces includes that of their potentials, and spectra wouldn't show it as it stands. Members can differ in their site and coverage, and their own records have the known errors."], "members": [{"member": "bare Ge(100), with buckled dimers (p(2×2))", "note": "2p3/2 of Si in Cl2HSi, bonded to H and 2 Cl, and to Ge of the surface; its sort is unchecked against measurements", "r²SCAN": 106.49, "HSE06": 106.52, "PBEsol": 106.34}, {"member": "Ge(100)-(2×1), with one OH and one H on each dimer, and every OH on the same side of the row", "note": "2p3/2 of Si in Cl3Si, bonded to 3 Cl, and to O of the surface; its sort is unchecked against measurements", "r²SCAN": 108.31, "HSE06": 108.41, "PBEsol": 108.05}], "agreement": {"margin": 0.1, "all methods": {"on_each_member's_sign": {"agree": 2, "disagree": 0}, "on_each_pair's_order": {"agree": 1, "disagree": 0}}, "HSE06 against r²SCAN": {"on_each_member's_sign": {"agree": 2, "disagree": 0}, "on_each_pair's_order": {"agree": 1, "disagree": 0}, "mean_difference": 0.065, "mean_absolute_difference_as_percent_of_the_mean_size": 0.1, "mean_absolute_difference_in_changes_between_members_as_percent_of_their_mean_size": 3.8}, "PBEsol against r²SCAN": {"on_each_member's_sign": {"agree": 2, "disagree": 0}, "on_each_pair's_order": {"agree": 1, "disagree": 0}, "mean_difference": -0.205, "mean_absolute_difference_as_percent_of_the_mean_size": 0.2, "mean_absolute_difference_in_changes_between_members_as_percent_of_their_mean_size": 6.0}}}, {"quantity": "shift from free SiHCl3's Si bonded to H and 3 Cl, in eV", "methods_and_checks": ["Plane-wave PAW DFT in VASP 6.6.1, as the difference of total energies with and without a core hole, corrected on a surface for the hole's periodic images. Each functional takes the same structure, which r²SCAN+rVV10 in our DFT code relaxed, mostly from a learned potential's proposal. Each element's binding energies are tied to one measured line, so the functionals' agreement on their size shows little, and it's their changes between members that test them. The runs have a frozen core, and on our test molecules r²SCAN's 2p shifts of Al, Si, P and S were on average 6 to 7% larger than all-electron PySCF's, by up to 0.6 eV, and some metals' were off by as large a share or more. A small shift whose initial- and final-state parts nearly cancel can be off by a larger one. A member with unlike atoms of an element gives the sort that its note names. Unless the quantity names an element, that atom can be of another element from one member to the next, as the one that binds comes first. Outside metals each face has its own zero, its vacuum level, so a change of binding energy between faces includes that of their potentials, and spectra wouldn't show it as it stands. Members can differ in their site and coverage, and their own records have the known errors."], "members": [{"member": "bare Ge(100), with buckled dimers (p(2×2))", "note": "2p3/2 of Si in Cl2HSi, bonded to H and 2 Cl, and to Ge of the surface; counted from free SiHCl3's Si bonded to H and 3 Cl; its sort is unchecked against measurements", "r²SCAN": -3.06, "HSE06": -3.08, "PBEsol": -3.04}, {"member": "Ge(100)-(2×1), with one OH and one H on each dimer, and every OH on the same side of the row", "note": "2p3/2 of Si in Cl3Si, bonded to 3 Cl, and to O of the surface; counted from free SiHCl3's Si bonded to H and 3 Cl; its sort is unchecked against measurements", "r²SCAN": -1.24, "HSE06": -1.2, "PBEsol": -1.33}], "agreement": {"margin": 0.1, "all methods": {"on_each_member's_sign": {"agree": 2, "disagree": 0}, "on_each_pair's_order": {"agree": 1, "disagree": 0}}, "HSE06 against r²SCAN": {"on_each_member's_sign": {"agree": 2, "disagree": 0}, "on_each_pair's_order": {"agree": 1, "disagree": 0}, "mean_difference": 0.01, "mean_absolute_difference_as_percent_of_the_mean_size": 1.4, "mean_absolute_difference_in_changes_between_members_as_percent_of_their_mean_size": 3.3}, "PBEsol against r²SCAN": {"on_each_member's_sign": {"agree": 2, "disagree": 0}, "on_each_pair's_order": {"agree": 1, "disagree": 0}, "mean_difference": -0.035, "mean_absolute_difference_as_percent_of_the_mean_size": 2.6, "mean_absolute_difference_in_changes_between_members_as_percent_of_their_mean_size": 6.0}}}, {"quantity": "Cl 2p3/2 binding energy from the clean face's vacuum level, in eV", "methods_and_checks": ["Plane-wave PAW DFT in VASP 6.6.1, as the difference of total energies with and without a core hole, corrected on a surface for the hole's periodic images. Each functional takes the same structure, which r²SCAN+rVV10 in our DFT code relaxed, mostly from a learned potential's proposal. Each element's binding energies are tied to one measured line, so the functionals' agreement on their size shows little, and it's their changes between members that test them. The runs have a frozen core, and on our test molecules r²SCAN's 2p shifts of Al, Si, P and S were on average 6 to 7% larger than all-electron PySCF's, by up to 0.6 eV, and some metals' were off by as large a share or more. A small shift whose initial- and final-state parts nearly cancel can be off by a larger one. A member with unlike atoms of an element gives the sort that its note names. Unless the quantity names an element, that atom can be of another element from one member to the next, as the one that binds comes first. Outside metals each face has its own zero, its vacuum level, so a change of binding energy between faces includes that of their potentials, and spectra wouldn't show it as it stands. Members can differ in their site and coverage, and their own records have the known errors."], "members": [{"member": "bare Ge(100), with buckled dimers (p(2×2))", "note": "2p3/2 of Cl, bonded to Ge of the surface; its sort is unchecked against measurements", "r²SCAN": 203.14, "HSE06": 203.09, "PBEsol": 203.11}, {"member": "Ge(100)-(2×1), with one OH and one H on each dimer, and every OH on the same side of the row", "note": "2p3/2 of Cl in Cl3Si, bonded to Si; its sort is unchecked against measurements", "r²SCAN": 205.05, "HSE06": 205.08, "PBEsol": 204.99}], "agreement": {"margin": 0.1, "all methods": {"on_each_member's_sign": {"agree": 2, "disagree": 0}, "on_each_pair's_order": {"agree": 1, "disagree": 0}}, "HSE06 against r²SCAN": {"on_each_member's_sign": {"agree": 2, "disagree": 0}, "on_each_pair's_order": {"agree": 1, "disagree": 0}, "mean_difference": -0.01, "mean_absolute_difference_as_percent_of_the_mean_size": 0.0, "mean_absolute_difference_in_changes_between_members_as_percent_of_their_mean_size": 4.2}, "PBEsol against r²SCAN": {"on_each_member's_sign": {"agree": 2, "disagree": 0}, "on_each_pair's_order": {"agree": 1, "disagree": 0}, "mean_difference": -0.045, "mean_absolute_difference_as_percent_of_the_mean_size": 0.0, "mean_absolute_difference_in_changes_between_members_as_percent_of_their_mean_size": 1.6}}}, {"quantity": "shift from free SiHCl3's Cl bonded to Si, in eV", "methods_and_checks": ["Plane-wave PAW DFT in VASP 6.6.1, as the difference of total energies with and without a core hole, corrected on a surface for the hole's periodic images. Each functional takes the same structure, which r²SCAN+rVV10 in our DFT code relaxed, mostly from a learned potential's proposal. Each element's binding energies are tied to one measured line, so the functionals' agreement on their size shows little, and it's their changes between members that test them. The runs have a frozen core, and on our test molecules r²SCAN's 2p shifts of Al, Si, P and S were on average 6 to 7% larger than all-electron PySCF's, by up to 0.6 eV, and some metals' were off by as large a share or more. A small shift whose initial- and final-state parts nearly cancel can be off by a larger one. A member with unlike atoms of an element gives the sort that its note names. Unless the quantity names an element, that atom can be of another element from one member to the next, as the one that binds comes first. Outside metals each face has its own zero, its vacuum level, so a change of binding energy between faces includes that of their potentials, and spectra wouldn't show it as it stands. Members can differ in their site and coverage, and their own records have the known errors."], "members": [{"member": "bare Ge(100), with buckled dimers (p(2×2))", "note": "2p3/2 of Cl, bonded to Ge of the surface; counted from free SiHCl3's Cl bonded to Si; its sort is unchecked against measurements", "r²SCAN": -3.47, "HSE06": -3.51, "PBEsol": -3.48}, {"member": "Ge(100)-(2×1), with one OH and one H on each dimer, and every OH on the same side of the row", "note": "2p3/2 of Cl in Cl3Si, bonded to Si; counted from free SiHCl3's Cl bonded to Si; its sort is unchecked against measurements", "r²SCAN": -1.55, "HSE06": -1.52, "PBEsol": -1.6}], "agreement": {"margin": 0.1, "all methods": {"on_each_member's_sign": {"agree": 2, "disagree": 0}, "on_each_pair's_order": {"agree": 1, "disagree": 0}}, "HSE06 against r²SCAN": {"on_each_member's_sign": {"agree": 2, "disagree": 0}, "on_each_pair's_order": {"agree": 1, "disagree": 0}, "mean_difference": -0.005, "mean_absolute_difference_as_percent_of_the_mean_size": 1.4, "mean_absolute_difference_in_changes_between_members_as_percent_of_their_mean_size": 3.6}, "PBEsol against r²SCAN": {"on_each_member's_sign": {"agree": 2, "disagree": 0}, "on_each_pair's_order": {"agree": 1, "disagree": 0}, "mean_difference": -0.03, "mean_absolute_difference_as_percent_of_the_mean_size": 1.2, "mean_absolute_difference_in_changes_between_members_as_percent_of_their_mean_size": 2.1}}}, {"quantity": "shift from the substrate's own line, of a surface atom that the species has changed, in eV", "methods_and_checks": ["Plane-wave PAW DFT in VASP 6.6.1, as the difference of total energies with and without a core hole, corrected on a surface for the hole's periodic images. Each functional takes the same structure, which r²SCAN+rVV10 in our DFT code relaxed, mostly from a learned potential's proposal. Each element's binding energies are tied to one measured line, so the functionals' agreement on their size shows little, and it's their changes between members that test them. The runs have a frozen core, and on our test molecules r²SCAN's 2p shifts of Al, Si, P and S were on average 6 to 7% larger than all-electron PySCF's, by up to 0.6 eV, and some metals' were off by as large a share or more. A small shift whose initial- and final-state parts nearly cancel can be off by a larger one. A member with unlike atoms of an element gives the sort that its note names. Unless the quantity names an element, that atom can be of another element from one member to the next, as the one that binds comes first. Outside metals each face has its own zero, its vacuum level, so a change of binding energy between faces includes that of their potentials, and spectra wouldn't show it as it stands. Members can differ in their site and coverage, and their own records have the known errors."], "members": [{"member": "bare Ge(100), with buckled dimers (p(2×2))", "note": "3d5/2 of surface Ge bonded to 3 Ge, and to Cl of the species; its sort is unchecked against measurements", "r²SCAN": 0.49, "HSE06": 0.53, "PBEsol": 0.44}, {"member": "Ge(100)-(2×1), with one OH and one H on each dimer, and every OH on the same side of the row", "note": "3d5/2 of surface Ge bonded to H and 3 Ge; its sort is unchecked against measurements", "r²SCAN": 0.13, "HSE06": 0.12, "PBEsol": 0.1}], "agreement": {"margin": 0.1, "all methods": {"on_each_member's_sign": {"agree": 1, "disagree": 0, "too_close_to_tell": 1}, "on_each_pair's_order": {"agree": 1, "disagree": 0}}, "HSE06 against r²SCAN": {"on_each_member's_sign": {"agree": 2, "disagree": 0}, "on_each_pair's_order": {"agree": 1, "disagree": 0}, "mean_difference": 0.015, "mean_absolute_difference_as_percent_of_the_mean_size": 8.1, "mean_absolute_difference_in_changes_between_members_as_percent_of_their_mean_size": 13.9}, "PBEsol against r²SCAN": {"on_each_member's_sign": {"agree": 1, "disagree": 0, "too_close_to_tell": 1}, "on_each_pair's_order": {"agree": 1, "disagree": 0}, "mean_difference": -0.04, "mean_absolute_difference_as_percent_of_the_mean_size": 12.9, "mean_absolute_difference_in_changes_between_members_as_percent_of_their_mean_size": 5.6}}}]}